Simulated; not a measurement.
{"formula": "Mg3Ni2Si4", "space_group": "C2/m", "property": "electric field gradients and quadrupole couplings", "method": {"name": "r²SCAN", "program": "our DFT code", "known_error": "In our tests on 74 crystals, 83 quadrupole couplings of various elements lay typically 10% from the measured ones, and within 25% four times in five, though small ones can be far off."}, "notes": ["The gradients are for atoms at rest. Vzz is the tensor's principal value of largest size. A coupling is the size of eQVzz/h, for the isotope's tabulated quadrupole moment Q (Stone, IAEA, INDC(NDS)-0833, 2021). A site's number counts its element's sites in the structure's order.", "The gradient at Ni is less sure than the known error says. In our repeats of gradients over 0.3 × 10²¹ V/m² that passed our other checks, our DFT code's and VASP's sizes differed by over a quarter at 17 of 48 sites of Ni and 12 of 44 of Ir, against 4% of all others."], "caution": "Some of these results are doubtful; see the notes after them.", "values": {"sites": {"Mg1": {"Vzz_1e21_V_per_m2": -0.84, "asymmetry": 0.43, "Vzz_axis": "towards a neighbouring Si", "isotope": "25Mg", "quadrupole_coupling_size_MHz": 4.03, "highest_NQR_line_MHz": 1.17}, "Mg2": {"Vzz_1e21_V_per_m2": -0.32, "asymmetry": 0.21, "Vzz_axis": "at 29° to its shortest bond (to Ni)", "isotope": "25Mg", "quadrupole_coupling_size_MHz": 1.56, "highest_NQR_line_MHz": 0.464}, "Ni": {"Vzz_1e21_V_per_m2": 2.9, "asymmetry": 0.44, "isotope": "61Ni", "quadrupole_coupling_size_MHz": 11.4, "highest_NQR_line_MHz": 5.87}, "Si1": {"Vzz_1e21_V_per_m2": -3.05, "asymmetry": 0.75}, "Si2": {"Vzz_1e21_V_per_m2": -3.47, "asymmetry": 0.38}}}, "structure": {"cell": {"a": 9.701, "b": 3.968, "c": 7.483, "beta": 105.49}, "sites": [["Mg", "2a", 0, 0, 0], ["Mg", "4i", 0.3835, 0, 0.3107], ["Ni", "4i", 0.3149, 0, 0.6393], ["Si", "4i", 0.0946, 0, 0.418], ["Si", "4i", 0.2776, 0, 0.9223]], "relaxed_in": "r²SCAN", "starting_structure": "a calculated one from the Alexandria database"}, "ground_state": {"method": "r²SCAN", "program": "our DFT code", "energy_above_hull_meV_per_atom": 91, "magnetic_order": "none"}, "notes_on_the_results": {"notes": ["At Ni, Si1 and Si2, a coarser mesh of k-points may change the gradient by up to a quarter, or by 0.04 × 10²¹ V/m² where it is small."]}, "run_times": {"this_property": ["Our DFT code, r²SCAN single point with electric field gradients, 2 runs (9 atoms): 8 s (1,512 k-points) and 16 s (3,240 k-points) on 16 vCPUs (AMD EPYC)."]}}